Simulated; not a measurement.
{"formula": "Rb4AgCu3F12", "space_group": "I4/mmm", "property": "magnetic ground state among collinear orders", "method": {"name": "r²SCAN", "program": "dft", "known_error": "On insulators without a U in our tests, it told rightly whether a magnet has a net moment or is an antiferromagnet in 124 of 135, missed measured ordered moments by 0.4 μB on average, and gave an order to 9 of 22 that really have none. Its competing phases and elements may have used any of our builds. Put on one zero, their energies agreed within 0.13 meV per atom in nine of ten, but about one magnetic run in fifty ended in another state."}, "notes": ["The moments are spins alone, and a site's is that within a sphere whose radius is about 0.4 of its atom's shortest bond.", "A label such as Cu1 counts that element's sites, in the structure's order."], "caution": "Some of these results are doubtful; see the notes after them.", "structure": {"cell": {"a": 8.437, "c": 8.184}, "sites": [["Rb", "8f", 0.25, 0.25, 0.25], ["Ag", "2a", 0, 0, 0], ["Cu", "2b", 0, 0, 0.5], ["Cu", "4c", 0, 0.5, 0], ["F", "4d", 0, 0.5, 0.25], ["F", "4e", 0, 0, 0.2665], ["F", "8i", 0.2801, 0, 0], ["F", "8j", 0.2672, 0.5, 0]], "relaxed_in": "r²SCAN", "starting_structure": "a calculated one from the Alexandria database"}, "values": {"magnetic_order": "antiferromagnetic", "kind_of_order_is_decided_in_this_method": true, "net_moment_μB_per_formula_unit": 0.0, "site_moments_μB": {"Ag": [0.06, -0.06], "Cu1": [1.02, -1.02], "Cu2": [0.76, -0.76], "F4": [0.1, -0.1], "F2": [0.09, -0.09], "F3": [0.06, -0.06]}, "list_of_orders": [{"order": "the ground state's order (spins opposed in 1/3 of the Cu–Cu pairs at 4.17 Å)", "energy_meV_per_magnetic_atom": -16.2}, {"order": "parallel spins", "energy_meV_per_magnetic_atom": 0}, {"order": "spins opposed in 2/3 of the Cu–Cu pairs at 4.17 Å", "energy_meV_per_magnetic_atom": 7.0}, {"order": "spins opposed in all of the Cu–Cu pairs at 4.17 Å", "energy_meV_per_magnetic_atom": 37}]}, "ground_state": {"method": "r²SCAN", "program": "dft", "energy_above_hull_meV_per_atom": 5}, "notes_on_the_results": {"notes": ["By their coarse meshes of k-points, the list's energies can be several meV off.", "The crystal's relaxation began in space group Im-3m with 20 atoms in the primitive cell, and didn't keep that symmetry.", "Spins are opposed in all of the Cu2–Cu2 pairs at 4.09 Å and in none of the Cu1–Cu2 pairs at 4.22 Å. The spins form alternating (001) layers, 4.1 Å apart. In the usual cubic axes of the undistorted crystal, they are (100) layers. The pairs that F bridges at over 140° are Cu–F–Cu at 4.09 Å (180°), all opposed; and Cu–F–Cu at 4.22 Å (180°), all parallel.", "This is the lowest state found from seven collinear starts. The list's distances and energies, per Cu, are from rougher runs with fewer k-points, on the structure relaxed from parallel spins. With the two compared states relaxed and with the full k-points, this state lies 55 meV per Cu below parallel spins. The list leaves out the state without moments, which lies at +281.", "This order ends lower than in the list, after a relaxation that strains the crystal by up to 1.8% and shifts atoms by up to 0.14 Å.", "Without a U, the gap in r²SCAN of a compound with moments on an open d shell can be several times too narrow."]}}